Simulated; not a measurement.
{"formula": "Ca2Bi2Se5", "space_group": "P-3m1", "property": "point defect", "of": {"defect": "Se vacancy", "site": ["Se", "2d", "1/3", "2/3", 0.4147]}, "method": {"name": "DD-RSH-CAM supercell at one k-point, with the atoms held where r²SCAN+rVV10 left them after a search in PBEsol, and corrected for its size", "program": "VASP 6.6.1, with our DFT code for the band gap and the permittivities, and pydefect 0.10.1 for the correction", "known_error": "Seven anion vacancies' levels were 0.2 eV from measured ones on average."}, "notes": ["Charges from +2 to −2 were calculated, in a supercell of 63 atoms whose images lie 11.0 Å apart. There, at one mean-value k-point, away from Γ, VASP relaxed 16 defect structures with PBEsol, and then, with r²SCAN+rVV10, the best at each charge that the defect held. A relaxation stops, often at its first step in the second functional, once it is predicted to gain under 4 meV more in the first or 8 meV in the second, and that gain is counted. One that runs out of steps may have up to 50 meV left. The size correction (after Kumagai and Oba) uses a static permittivity of 12 to 37 by axis. Of three sites it is on the one that is lowest at a charge of +2, by 0.91 and 1.55 eV in PBEsol. Its other charges were started only there, and on another site its levels may differ.", "VASP then ran DD-RSH-CAM on six of the defect's structures and on the perfect cell, with the atoms held. Those are the states that were stable in r²SCAN or might become so, and the hybrid hasn't tested any other charge. The valence-band top is the perfect cell's highest level, moved by r²SCAN's step from its k-point to the true top, and the gap of 1.5 eV is DD-RSH-CAM's by our DFT code. These values leave out spin–orbit coupling, which narrows the ground state's gap by 0.69 eV. DD-RSH-CAM's share of exact exchange falls from 100% at short range to 11% at long range, which is the inverse of the crystal's electronic permittivity, and is half way between at 0.4 Å.", "Only the nearest neighbours are listed, so longer bonds may be left out.", "The remaining notes are on the crystal's structure and ground state.", "The ground state's two gaps alone don't show whether spin–orbit coupling has inverted the bands.", "Without spin–orbit coupling, the gap in r²SCAN+rVV10 of a compound of Pb, Bi or Po can be far wider than the real one, as it is in PbTe and Bi₂Te₃.", "With spin–orbit coupling a gap in r²SCAN+rVV10 is usually too narrow, unless the bands are inverted, so it needn't be nearer the real one than the gap without."], "caution": "Some of these results are doubtful; see the notes after them.", "structure": {"cell": {"a": 4.163, "c": 16.638}, "sites": [["Ca", "2d", "1/3", "2/3", 0.1027], ["Bi", "2c", 0, 0, 0.3227], ["Se", "1a", 0, 0, 0], ["Se", "2d", "1/3", "2/3", 0.4147], ["Se", "2d", "1/3", "2/3", 0.7955]], "relaxed_in": "r²SCAN+rVV10", "starting_structure": "a calculated one, made by putting other elements into a structure from the Materials Project or the Crystallography Open Database and relaxing it with the learned potential PET-OMat"}, "values": {"host_band_gap_eV": 1.53, "stable_charges": [2, 0, -2], "further_charges_may_be_stable": true, "transition_levels": [{"charges": "+2/0", "above_valence_band_eV": 0.96, "below_conduction_band_eV": 0.57}, {"charges": "0/-2", "above_valence_band_eV": 1.48, "below_conduction_band_eV": 0.05}]}, "ground_state": {"method": "r²SCAN+rVV10", "program": "our DFT code", "energy_above_hull_meV_per_atom": 15, "magnetic_order": "none"}, "notes_on_the_results": {"notes": ["As the Fermi level rises through the gap, the defect's charge goes from +2 to 0, then −2. (+2/0) lies 0.96 eV above the valence-band top and 0.57 eV below the conduction-band bottom. It takes more than one electron at once, but there the charge +1 lies 0.08 eV higher, so near that a negative U isn't shown. (0/−2) lies 1.48 eV above the valence-band top and 0.05 eV below the conduction-band bottom. It takes more than one electron at once (negative U), and there the charge −1 lies 0.12 eV higher.", "Counting from the valence-band top, the study from r²SCAN+rVV10's energies, in HSE06's gap of 1.4 eV, has (+2/+1) at 0.65 eV; (+1/0) at 0.77 eV; (0/−2) at 1.34 eV. That puts (+2/+1) 0.79 eV, (+1/0) 0.67 eV and (0/−2) 0.11 eV below HSE06's conduction-band bottom. That study's energy at a charge of +1 isn't plain r²SCAN's, whose self-interaction tends to spread a carrier. The trapped electron's energy is taken from its orbital, as calculated in the same structure without that carrier. Not all of that study's levels are settled.", "At a charge of +2, its 3 nearest Bi (at first 2.85 Å away) move about 0.2 Å outwards. At a charge of 0, its 3 nearest Bi (at first 2.85 Å away) move about 0.15 Å inwards. At a charge of −2, one Bi atom nearby moves 1.3 Å towards the site, and then has 2 Se at 2.86 to 3.34 Å and 2 Bi at 3.08 to 3.20 Å.", "With self-interaction taken out, the study in r²SCAN traps an electron 0.79 eV from the conduction-band bottom, at a charge of +1. Methods can differ by half an eV or more on such a carrier, even on one structure.", "That near the conduction-band bottom, and at so high a charge, (0/−2) may not lie in the gap at all, given the error of the correction for the cell's size.", "The study in r²SCAN has these doubts, which the hybrid hasn't tested. With the Fermi level at the conduction-band bottom, Bi on Se's site and a distant vacancy of Bi together cost 1.1 eV less, so there this vacancy may turn into such a pair."]}, "run_times": {"this_property": ["Our DFT code, r²SCAN DFPT permittivity and Born charges with their ground state (9 atoms, 144 k-points, further k-points of its own for the field's response): 68 s on 4 vCPUs (Intel Xeon 6975P-C).", "Our DFT code, RPA@r²SCAN dielectric matrix at one q-point with its ground state (9 atoms, 4 k-points, 1,042 empty bands, 150 eV screening cutoff): 23 s on 16 vCPUs (Intel Xeon).", "Our DFT code, DD-RSH-CAM single point (9 atoms, 98 k-points): 2.3 min on 16 vCPUs (Intel Xeon).", "Our DFT code, r²SCAN single point, 2 runs (9 atoms): 6 s (36 k-points) and 13 s (225 k-points) on 4 vCPUs (AMD EPYC).", "Our DFT code, r²SCAN single point with band energies, 2 runs (9 atoms, 36 k-points): 7 s (bands at 5 k-points) and 18 s (bands at 59 k-points) on 4 vCPUs (AMD EPYC).", "Our DFT code, HSE06 single point (9 atoms, 98 k-points): 47 s on 16 vCPUs (AMD EPYC).", "Our DFT code, r²SCAN single point with band energies (9 atoms, 98 k-points, bands at 4 k-points): 9 s on 4 vCPUs (AMD EPYC).", "Our DFT code, r²SCAN DFPT Γ-point phonons, permittivity and Born charges with their ground state (9 atoms, 144 k-points, further k-points of its own for the field's response): 55 s on 16 vCPUs (AMD EPYC).", "pydefect, finite-size charge corrections, 29 runs: 2 to 5 s each on 4 vCPUs, summing to 1.7 min.", "Its runs, timed or not, include those on the perfect crystal, and the semilocal search for the defect's structures."]}}